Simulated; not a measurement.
{"formula": "Ca2TiRh4As3", "space_group": "P-4m2", "property": "plasma frequency and Fermi velocity", "method": {"name": "r²SCAN", "program": "The DFT code and BoltzTraP2 26.3.1", "known_error": "In our tests on 28 metals, its plasma frequencies missed the measured ones by 13% in the median and were mostly too high, most of all in the magnets Fe and FeSn, at 1.7 and 2.6 times the measured."}, "notes": ["BoltzTraP2 interpolated the bands from 288 irreducible k-points. The sums over the Fermi surface are at 300 K, without spin–orbit coupling. The plasma frequency is Drude's, unscreened. All electrons are taken to have one mean free path λ, which isn't calculated. Correlations that make electrons heavier are left out."], "structure": {"cell": {"a": 4.051, "c": 10.766}, "sites": [["Ca", "2g", 0, 0.5, 0.2601], ["Ti", "1a", 0, 0, 0], ["Rh", "1c", 0.5, 0.5, 0.5], ["Rh", "1d", 0, 0, 0.5], ["Rh", "2g", 0, 0.5, 0.8611], ["As", "1b", 0.5, 0.5, 0], ["As", "2g", 0, 0.5, 0.6344]], "relaxed_in": "r²SCAN", "starting_structure": "a calculated one from the Alexandria database"}, "values": {"plasma_frequency_eV": 2.6, "rms_fermi_velocity_1e5_m_per_s": 3.08, "resistivity_times_mean_free_path_1e-16_ohm_m2": 23.8, "lowest_plasma_frequency_eV": 1.92, "highest_plasma_frequency_eV": 2.88, "resistivity_times_mean_free_path_along_best_axis_1e-16_ohm_m2": 19.8, "resistivity_times_mean_free_path_along_worst_axis_1e-16_ohm_m2": 39.2}, "ground_state": {"method": "r²SCAN", "program": "dft", "energy_above_hull_meV_per_atom": 51, "magnetic_order": "none"}, "notes_on_the_results": {"notes": ["The plasma frequency is 2.88 eV in the ab plane and 1.92 along c, with a root mean square of 2.60. On their own k-mesh, these sums have 0.48 states per eV and atom at the Fermi level.", "The resistivity times λ is 19.8 × 10⁻¹⁶ Ω m² in the ab plane and 39.2 along c, with a harmonic mean of 23.8."]}, "run_times": {"this_property": ["r²SCAN single point with band energies (10 atoms, 256 k-points, bands at 50 k-points): 26 s on 4 vCPUs (AMD EPYC).", "r²SCAN single point with band energies, 4 runs (10 atoms, 256 k-points): from 17 s (bands at 126 k-points) to 27 s (bands at 320 k-points) on 16 vCPUs (AMD EPYC), summing to 86 s.", "BoltzTraP2, band interpolation and Boltzmann transport, 3 runs (10 atoms, 6 bands): from 3 s (50 irreducible k-points) to 4 s (288 irreducible k-points) on 4 vCPUs (AMD EPYC), summing to 10 s.", "Together these used 25 vCPU-minutes."]}}